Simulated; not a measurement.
{"formula": "CaPd5Si2", "space_group": "Immm", "property": "Bader charges", "method": {"name": "r²SCAN, with Bader's analysis of the density", "program": "our DFT code", "known_error": "In our tests on over 100 crystals, our DFT code's and VASP's mean charges of an element differed by 0.01 e in the median, and by about 0.3 e at most, in perchlorates, where our DFT code's match a calculation with all the electrons."}, "notes": ["Sites are numbered by element in the order of the structure's list, and are given only where an element's atoms differ by 0.05 e or more.", "A Bader charge is not an oxidation state: in a salt it's usually smaller, and in an alloy it also counts how the atoms share the space.", "Our own script averages the atoms' charges, and gives any maximum of the density on a bond between two like atoms of a non-metal or metalloid to those atoms.", "Electrons between the atoms, as in an electride, count as an atom's unless the density has a maximum there."], "values": {"mean_charges_e": {"Ca": 1.45, "Pd": -0.58, "Si": 0.72}, "charges_of_unlike_sites_e": {"Pd1": -0.5, "Pd2": -0.6}, "mean_basin_volumes_Å3": {"Ca": 13.8, "Pd": 18.8, "Si": 12.4}}, "structure": {"cell": {"a": 3.852, "b": 6.939, "c": 9.936}, "sites": [["Ca", "2a", 0, 0, 0], ["Pd", "2d", 0.5, 0, 0.5], ["Pd", "8l", 0, 0.199, 0.3481], ["Si", "4j", 0.5, 0, 0.2613]], "relaxed_in": "r²SCAN", "starting_structure": "a calculated one from the Alexandria database"}, "ground_state": {"method": "r²SCAN", "program": "our DFT code", "energy_above_hull_meV_per_atom": 28, "magnetic_order": "none"}, "run_times": {"this_property": ["Our DFT code, r²SCAN single point with Bader charges (8 atoms, 675 k-points): 33 s on 4 vCPUs (AMD EPYC)."]}}